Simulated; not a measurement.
{"formula": "BiScRuO6", "space_group": "P-31c", "property": "surface energy and work function", "of": {"face": "(0 0 0 1)", "termination": "half a plane of Bi, with 3 O at 1.28 Å beneath it as cut"}, "method": {"name": "r²SCAN on a slab", "program": "dft", "known_error": "In our r²SCAN tests on four faces of Fe and Ni, work functions were 0.25 to 1.0 eV too low, and Fe's mean surface energy matched measurement; other magnets' are untested."}, "notes": ["The slab was started in the crystal's magnetic order, and no other was tried at the face.", "The surface stress is rough: in our test on one face of a metal, it went from 0.8 to 1.9 N/m with the mesh and the thickness.", "The moments are sizes, for each element's outermost atoms, however deep those lie. Each is within a sphere whose radius is about 0.4 of its atom's shortest bond, so a change in that bond at the face changes the value by that alone.", "The cut leaves half of one plane on each side, and a face that ends in a whole plane can have very different values.", "The cut breaks 12.6 Bi–O (2.27 Å) bonds per nm², for the two new faces together.", "The slab is bare and stoichiometric. A learned potential (PET-OMat) chose its cut and starting positions, from which r²SCAN relaxed it. A reconstruction may have been missed, and no other thickness was tried.", "The values leave out spin–orbit coupling.", "The remaining notes are on the crystal's structure and ground state.", "Without a U, r²SCAN can turn an insulating oxide or halide with moments into a metal.", "The magnetic orders were compared without spin–orbit coupling, which is strong on Ru, and can change which is lowest.", "r²SCAN can give a metal moments that are too large, or that the real one lacks, and can choose the wrong order."], "structure": {"cell": {"a": 5.252, "c": 9.449}, "sites": [["Bi", "2b", 0, 0, 0], ["Sc", "2c", "1/3", "2/3", 0.25], ["Ru", "2d", "2/3", "1/3", 0.25], ["O", "12i", 0.0206, 0.3683, 0.635]], "relaxed_in": "r²SCAN", "starting_structure": "a calculated one from the Alexandria database", "slab": {"atoms": 72, "thickness_A": 18.9, "surface_cell": {"a": 5.25, "b": 9.1, "gamma": 90.0}}}, "values": {"surface_energy_J_per_m2": 0.51, "work_function_eV": 5.1, "tensile_surface_stress_averaged_over_directions_N_per_m": -0.8, "outer_atoms_move_out_from_slab_middle_A": {"Bi": -0.25}, "moment_within_spheres_of_topmost_atoms_μB": {"Ru": {"least": 0.84, "greatest": 1.18}}, "their_moment_within_spheres_in_the_crystal_μB": {"Ru": 1.31}}, "ground_state": {"method": "r²SCAN", "program": "dft", "energy_above_hull_meV_per_atom": 46, "magnetic_order": "ferromagnetic"}, "run_times": {"this_property": ["The learned potential PET-OMat, first guess at the structure, which DFT may not use (18 atoms): 7 s on 4 vCPUs (AMD EPYC).", "The learned potential PET-OMat, screening and relaxations of candidate slabs, 4 runs: from 2.1 min (at most 96 atoms, 1 face) to 9.9 min (at most 96 atoms, 11 faces) on 16 vCPUs (AMD EPYC), summing to 23 min.", "r²SCAN relaxation in a fixed cell, 3 runs (spin-polarised, cell with vacuum): from 2.3 min (54 atoms, 28 k-points, 6 steps) to 9.1 min (72 atoms, 28 k-points, 10 steps) on 16 vCPUs (Intel Xeon), summing to 15 min.", "r²SCAN single point, 6 runs (spin-polarised): from 3.1 min (18 atoms, 1,100 k-points) to 10 min (72 atoms, 55 k-points, cell with vacuum) on 16 vCPUs (Intel Xeon), summing to 34 min.", "Together these used 19 vCPU-hours.", "These runs were for 3 cuts of its faces together."]}}